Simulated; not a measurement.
{"formula": "CoP", "space_group": "Pnma", "property": "plasma frequency and Fermi velocity", "method": {"name": "r²SCAN", "program": "The DFT code and BoltzTraP2 26.3.1", "known_error": "In our tests on 28 metals, its plasma frequencies missed the measured ones by 13% in the median and were mostly too high, most of all in the magnets Fe and FeSn, at 1.7 and 2.6 times the measured."}, "notes": ["BoltzTraP2 interpolated the bands from 959 irreducible k-points. The sums over the Fermi surface are at 300 K, without spin–orbit coupling. The plasma frequency is Drude's, unscreened. All electrons are taken to have one mean free path λ, which isn't calculated. Correlations that make electrons heavier are left out.", "These are the figures of the magnetic order that is given, and can change much with that order."], "caution": "The crystal's structure or ground state is in some doubt; see the notes after the results.", "values": {"plasma_frequency_eV": 3.95, "rms_fermi_velocity_1e5_m_per_s": 4.7, "resistivity_times_mean_free_path_1e-16_ohm_m2": 15.8, "lowest_plasma_frequency_eV": 3.67, "highest_plasma_frequency_eV": 4.26, "resistivity_times_mean_free_path_along_best_axis_1e-16_ohm_m2": 13.9, "resistivity_times_mean_free_path_along_worst_axis_1e-16_ohm_m2": 16.9, "spin_polarisation_of_current_percent": 23}, "structure": {"cell": {"a": 5.004, "b": 3.259, "c": 5.546}, "sites": [["Co", "4c", -0.0016, 0.25, 0.2014], ["P", "4c", 0.1923, 0.25, 0.581]], "relaxed_in": "r²SCAN", "starting_structure": "a measured one from the Crystallography Open Database"}, "ground_state": {"method": "r²SCAN", "program": "dft", "energy_above_hull_meV_per_atom": 0, "magnetic_order": "ferromagnetic"}, "notes_on_the_results": {"notes": ["The plasma frequency is 4.26 eV along b, 3.89 along c and 3.67 along a, with a root mean square of 3.95.", "The resistivity times λ is 13.9 × 10⁻¹⁶ Ω m² along b, 16.9 along a and 16.9 along c, with a harmonic mean of 15.8.", "The mean plasma frequency is 3.10 eV for the majority spin and 2.44 eV for the minority spin, which add in squares. In these sums the two spins have 0.23 and 0.07 states per eV and atom, with root-mean-square velocities of 4.21 and 6.04 × 10⁵ m/s. With one relaxation time, the current's spin polarisation is 23%, in favour of the majority spin.", "The remaining notes are on the crystal's structure and ground state.", "Learned potentials relaxed some other structures of this formula and put them higher, and DFT didn't calculate them, so one may still be lower.", "DFT often gives a metal weak moments that the real one lacks, so this one's may not be real."]}, "run_times": {"this_property": ["r²SCAN single point with band energies, 6 runs (8 atoms, 1,152 k-points, spin-polarised): from 23 s (bands at 144 k-points) to 59 s (bands at 320 k-points) on 16 vCPUs (AMD EPYC), summing to 4.6 min.", "BoltzTraP2, band interpolation and Boltzmann transport, 3 runs (8 atoms, 10 bands): from 6 s (144 irreducible k-points) to 10 s (959 irreducible k-points) on 4 vCPUs (Intel Xeon), summing to 23 s.", "Together these used 75 vCPU-minutes."]}}